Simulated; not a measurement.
{"formula": "Sc2RuSnC", "space_group": "P4/mmm", "property": "Mössbauer parameters", "of": {"nucleus": "119Sn"}, "method": {"name": "r²SCAN", "program": "dft", "known_error": "In our tests its isomer shifts missed 27 measured ones by 0.12 mm/s on average, and its splittings were typically a quarter off, and too large for tin(II)."}, "notes": ["The parameters are for atoms at rest. Velocities are for the γ ray of 23.87 keV. The splitting has the sign of eQVzz, for the excited level's tabulated quadrupole moment Q of −132 mb (Stone, IAEA, INDC(NDS)-0833, 2021).", "The isomer shift is against CaSnO₃ or SnO₂, from the density at the nucleus by a straight line that is fitted to the measured shifts of 27 sites. How well it ranks similar crystals hasn't been tested.", "Spin–orbit coupling is left out, which can move the gradients at and beside Sn. In our tests it moved some heavy elements' by next to nothing, and Bi's in Bi₂Se₃ by over half."], "values": {"sites": {"Sn": {"isomer_shift_mm_per_s": 1.85, "quadrupole_splitting_mm_per_s": 1.24, "Vzz_1e21_V_per_m2": -15.0, "asymmetry": 0, "Vzz_axis": "along c"}}}, "structure": {"cell": {"a": 4.565, "c": 3.988}, "sites": [["Sc", "2e", 0, 0.5, 0.5], ["Ru", "1a", 0, 0, 0], ["Sn", "1c", 0.5, 0.5, 0], ["C", "1b", 0, 0, 0.5]], "relaxed_in": "r²SCAN", "starting_structure": "a calculated one from the Alexandria database"}, "ground_state": {"method": "r²SCAN", "program": "dft", "energy_above_hull_meV_per_atom": 99, "magnetic_order": "none"}, "notes_on_the_results": {"notes": ["By Löwdin's projections, Sn's valence shell holds 1.42 s and 3.18 p electrons, of which the p orbital along the axis of Vzz holds 1.14 electrons, and the two across it 1.02 each on average. These counts move charge from anions to cations, so they compare only between sites with like neighbours, and to about 0.03 electron. In our tests an imbalance of under 0.2 electron followed the gradient poorly. In a few test crystals an s electron was worth about +3.6 mm/s of shift, and a p electron −0.4."]}, "run_times": {"this_property": ["r²SCAN single point with electric field gradients, 2 runs (5 atoms): 21 s (2,156 k-points) and 35 s (4,536 k-points) on 4 vCPUs (Intel Xeon).", "r²SCAN single point (5 atoms, 1,024 k-points): 16 s on 4 vCPUs (Intel Xeon).", "Together these used 4.8 vCPU-minutes."]}}